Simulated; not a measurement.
{"formula": "HgCdSe2", "space_group": "P3m1", "property": "Raman spectrum", "method": {"name": "harmonic modes at Γ, from force constants by displacements in r²SCAN+rVV10, and Born charges and Raman tensors by perturbation theory in r²SCAN, with Placzek's formula for a powder's areas at 532 nm and 300 K, off resonance", "program": "The DFT code, with our own scripts for the modes, their symmetries and their areas", "known_error": "In our tests on 40 insulators, half of 110 measured Raman lines were met within 1.4%, and nine in ten within 7%."}, "notes": ["Those differ slightly, which adds to the error of any difference between the runs, and can by itself fail a check.", "Strongest means of largest area. Widths aren't calculated, and a narrow line may stand taller.", "Only a few kinds of bond are examined in naming a mode's motion, so it may also stretch others.", "Polar modes are given at their transverse frequencies, with only the Raman area that is scattered within about 15 cm⁻¹ of those. Their longitudinal and oblique waves scatter at other frequencies, and are left out of the lines, the total and the shares.", "The k-points can move a metal's low modes far: in our tests a denser mesh raised one by half in one metal, and made a large imaginary one real in another.", "The values leave out spin–orbit coupling."], "caution": "Some of these results are doubtful; see the notes after them.", "structure": {"cell": {"a": 4.332, "c": 7.069}, "sites": [["Hg", "1a", 0, 0, 0], ["Cd", "1b", "1/3", "2/3", 0.4972], ["Se", "1a", 0, 0, 0.3769], ["Se", "1b", "1/3", "2/3", 0.8725]], "relaxed_in": "r²SCAN+rVV10", "starting_structure": "a calculated one from the Open Quantum Materials Database"}, "values": {"lines_allowed_by_symmetry": 6, "strongest_line_cm-1": null, "strongest_line_percent_of_area": null, "strongest_line_efficiency_1e-9_per_cm_per_sr": null, "total_efficiency_1e-9_per_cm_per_sr": null, "lines": [{"frequency_cm-1": 22, "symmetry": "E", "area_percent_of_strongest": null, "kinetic_energy_and_motion": "Cd 37%, Hg 35%, Se 28%"}, {"frequency_cm-1": 99, "symmetry": "A1", "area_percent_of_strongest": null, "kinetic_energy_and_motion": "Hg 51%, Cd 32%, Se 17%"}, {"frequency_cm-1": 135, "symmetry": "E", "area_percent_of_strongest": null, "kinetic_energy_and_motion": "Se 76%, Hg 22%; stretches Hg–Se"}, {"frequency_cm-1": 147, "symmetry": "A1", "area_percent_of_strongest": null, "kinetic_energy_and_motion": "Se 61%, Cd 35%; stretches Cd–Se and Hg–Se"}, {"frequency_cm-1": 173, "symmetry": "E", "area_percent_of_strongest": null, "kinetic_energy_and_motion": "Se 63%, Cd 37%; stretches Cd–Se"}, {"frequency_cm-1": 185, "symmetry": "A1", "area_percent_of_strongest": null, "kinetic_energy_and_motion": "Se 89%; stretches Cd–Se and Hg–Se"}], "optical_modes_by_where_symmetry_allows_them": {"Raman and infrared": "3A1 + 3E"}, "mean_electronic_permittivity": null}, "ground_state": {"method": "r²SCAN+rVV10", "program": "dft", "energy_above_hull_meV_per_atom": 18, "magnetic_order": "none"}, "notes_on_the_results": {"notes": ["In r²SCAN+rVV10 the crystal has almost no gap, so any laser would be in resonance.", "In r²SCAN+rVV10 the gap is only 0.10 eV, just under our limit of 0.1 eV, below which the response to a field may not be converged.", "In r²SCAN+rVV10 the least direct gap is only 0.10 eV, under our limit of 0.7 eV, below which a response of third order depends strongly on the gap, and may not be converged. So the lines' areas, the permittivity and any longitudinal frequency are unsettled, and nothing that rests on them counts as a value.", "Its lines under 50 cm⁻¹ aren't counted among the strongest, in the shares or in the efficiencies. They lie close to the laser's own line, and their areas go nearly as the inverse square of an unsure frequency. As calculated, and in percent of the strongest line above 50 cm⁻¹, the area is 106 at 22 cm⁻¹.", "By the unsettled areas, the line of largest area above 50 cm⁻¹, at 99 cm⁻¹ and of symmetry A1, has an efficiency of 8039 × 10⁻⁹ per cm and steradian, and 36% of the area of all the transverse lines above 50 cm⁻¹. Together, they have 22509 × 10⁻⁹ per cm and steradian.", "The line at 135 cm⁻¹ is 72% as strong as the strongest, so the calculation's error could make them change places.", "In the vibration at 99 cm⁻¹, with the largest move of an atom taken as 0.1 Å, the first-order changes of length include −0.01 to +0.03 Å for Cd–Se (2.64 to 2.65 Å long) and −0.06 to +0.10 Å for Hg–Se (2.66 Å long).", "For the three strongest lines above 50 cm⁻¹ by the unsettled areas, the sites with at least 15% of the kinetic energy are: Hg (51%), Cd (32%) and Se2 (17%) in the A1 line at 99 cm⁻¹; Se2 (76%) and Hg (22%) in the E line at 135 cm⁻¹; Se1 (48%) and Cd (35%) in the A1 line at 147 cm⁻¹. An element's sites are numbered in the structure's order.", "With a least direct gap of only 0.10 eV in r²SCAN+rVV10, the Raman strengths are rough, and in our test a gap of 1.2 eV gave ZnO the wrong strongest line. They grow fast as a gap narrows, so any error in the gap shows in them, and a laser of 2.33 eV that is near the real gap, or above it, gives other strengths, by resonance.", "A separate calculation of its harmonic spectrum, by frozen waves, found no imaginary mode at its own wavevectors.", "The remaining notes are on the crystal's structure and ground state.", "In r²SCAN+rVV10, a gap as narrow as this crystal's is often half the real one, or less."]}, "run_times": {"this_property": ["r²SCAN+rVV10 finite-difference Γ-point phonons with their ground state (4 atoms, 2,250 k-points): 2.8 min on 16 vCPUs (AMD EPYC).", "r²SCAN+rVV10 finite-difference Γ-point phonons with their ground state (4 atoms, 450 k-points): 30 s on 16 vCPUs (AMD EPYC).", "r²SCAN DFPT permittivity and Born charges with their ground state (4 atoms, 450 k-points, 2,187-point k-mesh for the density and further k-points of its own for the field's response): 36 s on 16 vCPUs (AMD EPYC).", "r²SCAN DFPT Raman tensors and χ⁽²⁾ with their ground state (4 atoms, 144 k-points, 847-point k-mesh for the density and further k-points of its own for the field's response): 6.8 min on 16 vCPUs (AMD EPYC).", "Together these used 2.9 vCPU-hours."]}}